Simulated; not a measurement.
{"formula": "MgMn3Cl8", "space_group": "R-3m", "property": "effective masses", "method": {"name": "r²SCAN+U+rVV10 without spin–orbit coupling or phonons, as the bare bands' conductivity masses, averaged over each edge's carriers at 300 K", "program": "The DFT code and BoltzTraP2 26.3.1"}, "notes": ["A carrier's mass is the harmonic mean over directions.", "The distance to the next band is the least at one k-point, among the states within 0.1 eV of the edge.", "The moments are held in their order, which a real crystal may have lost at 300 K. Another order, even of nearly the same energy, can halve or double a heavy mass.", "Values are capped at 50 mₑ. A heavier mass is only rough, and the interpolation's noise can make it far too light.", "These masses can depend strongly on the U, and with the same U two codes differed by a quarter in one of our tests. Real carriers in such a crystal may hop as small polarons, which are left out.", "The remaining notes are on the crystal's structure and ground state.", "In our tests on five chlorides and bromides, the gap in r²SCAN with a U was up to 1.5 eV too narrow.", "r²SCAN+U+rVV10 can choose the wrong magnetic order, or give one to a crystal that really has none."], "caution": "Some of these results are doubtful; see the notes after them.", "structure": {"cell": {"a": 7.35, "c": 17.452}, "sites": [["Mg", "3a", 0, 0, 0], ["Mn", "9e", 0.5, 0, 0], ["Cl", "6c", 0, 0, 0.2536], ["Cl", "18h", 0.1645, 0.8355, 0.0792]], "relaxed_in": "r²SCAN+U+rVV10 (U = 1.7 eV on Mn)", "starting_structure": "a calculated one from the Alexandria database"}, "values": {"electron_mass_mₑ": 2.6, "electron_masses_by_direction_mₑ": {"in the ab plane": 1.7, "along c": "over 50"}, "electron_density_of_states_mass_mₑ": 5.2, "effective_density_of_conduction_states_at_300_K_per_cm3": 3e+20, "distance_to_the_next_conduction_band_of_its_spin_eV": 0.01, "hole_mass_mₑ": 4.0, "hole_masses_by_direction_mₑ": {"in the ab plane": 2.7, "along c": "over 50"}, "hole_density_of_states_mass_mₑ": 7.8, "effective_density_of_valence_states_at_300_K_per_cm3": 5.4e+20, "distance_to_the_next_valence_band_of_its_spin_eV": 0.0}, "ground_state": {"method": "r²SCAN+U+rVV10", "program": "dft", "energy_above_hull_meV_per_atom": 1, "magnetic_order": "antiferromagnetic"}, "notes_on_the_results": {"notes": ["Electrons: 1.73 mₑ in the ab plane and over 230 along c, with a harmonic mean of 2.58. Their density-of-states mass, with all bands and valleys, is 5.20 mₑ. At the edge's own wavevector, the next band of its spin lies 0.02 eV higher. Among the states within 0.1 eV of the edge, that vertical distance falls to about 0.01 eV.", "Holes: 2.67 mₑ in the ab plane and 490 along c, with a harmonic mean of 4.00. Their density-of-states mass, with all bands and valleys, is 7.75 mₑ. Two bands of one spin meet at the edge, to within 5 meV.", "The magnetic cell is twice as large as the crystal's primitive cell. That folds the bands, so the next band can be the same one, brought from another wavevector.", "The remaining notes are on the crystal's structure and ground state.", "The crystal's relaxation began in space group C2/m with 12 atoms in the primitive cell, and ended within 0.03 Å of the higher symmetry of space group R-3m."], "on_the_method": {"known_error": "We have no test on magnets or on bands as narrow as its holes', whose masses depend strongly on the functional and the U, and whose real carriers often hop as small polarons."}}, "run_times": {"this_property": ["r²SCAN+U+rVV10 single point with band energies, 7 runs (24 atoms, 72 k-points, spin-polarised): from 11 s (bands at 1 k-point) to 2.8 min (bands at 208 k-points) on 16 vCPUs, summing to 9.0 min.", "BoltzTraP2, band interpolation and Boltzmann transport (24 atoms, 18 bands, 664 irreducible k-points): 26 s on 4 vCPUs (AMD EPYC).", "Together these used 2.4 vCPU-hours."]}}